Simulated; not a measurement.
{"formula": "Rh10GeAs4", "space_group": "R-3m", "property": "electric field gradients and quadrupole couplings", "method": {"name": "r²SCAN", "program": "dft", "known_error": "In our tests on 74 crystals, 83 quadrupole couplings of various elements lay typically 10% from the measured ones, and within 25% four times in five, though small ones can be far off."}, "notes": ["The gradients are for atoms at rest. Vzz is the tensor's principal value of largest size. A coupling is the size of eQVzz/h, for the isotope's tabulated quadrupole moment Q (Stone, IAEA, INDC(NDS)-0833, 2021). A site's number counts its element's sites in the structure's order."], "caution": "Some of these results are doubtful; see the notes after them.", "structure": {"cell": {"a": 4.027, "c": 49.264}, "sites": [["Rh", "6c", 0, 0, 0.0506], ["Rh", "6c", 0, 0, 0.15], ["Rh", "6c", 0, 0, 0.2498], ["Rh", "6c", 0, 0, 0.3503], ["Rh", "6c", 0, 0, 0.45], ["Ge", "3a", 0, 0, 0], ["As", "6c", 0, 0, 0.2], ["As", "6c", 0, 0, 0.3998]], "relaxed_in": "r²SCAN", "starting_structure": "a calculated one, made by putting other elements into a structure from the Materials Project or the Crystallography Open Database and relaxing it with the learned potential PET-OMat"}, "values": {"sites": {"Rh1": {"Vzz_1e21_V_per_m2": -1.79, "asymmetry": 0.0}, "Rh2": {"Vzz_1e21_V_per_m2": null}, "Rh3": {"Vzz_1e21_V_per_m2": 0.97, "asymmetry": 0.0}, "Rh4": {"Vzz_1e21_V_per_m2": 1.39, "asymmetry": 0.0}, "Rh5": {"Vzz_1e21_V_per_m2": null}, "Ge": {"Vzz_1e21_V_per_m2": 0.76, "asymmetry": 0.0, "isotope": "73Ge", "quadrupole_coupling_size_MHz": 3.59, "highest_NQR_line_MHz": 0.598}, "As1": {"Vzz_1e21_V_per_m2": -0.18, "asymmetry": 0.0, "Vzz_axis": "along c (towards a neighbouring Rh)", "isotope": "75As", "quadrupole_coupling_size_MHz": 1.39, "highest_NQR_line_MHz": 0.694}, "As2": {"Vzz_1e21_V_per_m2": -0.57, "asymmetry": 0.0, "Vzz_axis": "along c (towards a neighbouring Rh)", "isotope": "75As", "quadrupole_coupling_size_MHz": 4.26, "highest_NQR_line_MHz": 2.13}}}, "ground_state": {"method": "r²SCAN", "program": "dft", "energy_above_hull_meV_per_atom": 6, "magnetic_order": "none"}, "notes_on_the_results": {"notes": ["In 10²¹ V/m², Vzz comes out as +0.03 (asymmetry 0.00) at Rh2 and −0.36 (asymmetry 0.00) at Rh5. That isn't given as a value, since it changes much with the k-points.", "At As1, a coarser mesh of k-points changes the gradient by 7%.", "By Löwdin's projections, As1's p orbital along the axis of Vzz holds 1.14 electrons, and the two across it 1.14 each on average; As2's p orbital along the axis of Vzz holds 1.14 electrons, and the two across it 1.14 each on average. These counts move charge from anions to cations, so they compare only between sites with like neighbours, and to about 0.03 electron. In our tests an imbalance of under 0.2 electron followed the gradient poorly.", "At Rh1, Rh3, Rh4 and Ge, a coarser mesh of k-points may change the gradient by up to a quarter, or by 0.04 × 10²¹ V/m² where it is small."]}, "run_times": {"this_property": ["r²SCAN single point with electric field gradients (15 atoms, 1,024 k-points): 17 s on 16 vCPUs (AMD EPYC).", "r²SCAN single point with electric field gradients (15 atoms, 400 k-points): 47 s on 4 vCPUs (Intel Xeon).", "r²SCAN single point (15 atoms, 400 k-points): 60 s on 4 vCPUs (Intel Xeon).", "Together these used 12 vCPU-minutes."]}}